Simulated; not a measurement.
{"formula": "Sr4InAl3", "space_group": "Pmm2", "property": "plasma frequency and Fermi velocity", "method": {"name": "r²SCAN", "program": "The DFT code and BoltzTraP2 26.3.1", "known_error": "In our tests on 28 metals, its plasma frequencies missed the measured ones by 13% in the median and were mostly too high, most of all in the magnets Fe and FeSn, at 1.7 and 2.6 times the measured."}, "notes": ["BoltzTraP2 interpolated the bands from 900 irreducible k-points. The sums over the Fermi surface are at 300 K, without spin–orbit coupling. The plasma frequency is Drude's, unscreened. All electrons are taken to have one mean free path λ, which isn't calculated. Correlations that make electrons heavier are left out."], "structure": {"cell": {"a": 4.912, "b": 4.612, "c": 12.201}, "sites": [["Sr", "1a", 0, 0, 0], ["Sr", "1b", 0, 0.5, 0.2821], ["Sr", "1c", 0.5, 0, 0.4957], ["Sr", "1d", 0.5, 0.5, 0.7837], ["In", "1a", 0, 0, 0.7042], ["Al", "1b", 0, 0.5, 0.5767], ["Al", "1c", 0.5, 0, 0.1956], ["Al", "1d", 0.5, 0.5, 0.0855]], "relaxed_in": "r²SCAN", "starting_structure": "a calculated one from the Alexandria database"}, "values": {"plasma_frequency_eV": 2.74, "rms_fermi_velocity_1e5_m_per_s": 3.73, "resistivity_times_mean_free_path_1e-16_ohm_m2": 26.1, "lowest_plasma_frequency_eV": 1.63, "highest_plasma_frequency_eV": 3.27, "resistivity_times_mean_free_path_along_best_axis_1e-16_ohm_m2": 17.8, "resistivity_times_mean_free_path_along_worst_axis_1e-16_ohm_m2": 68.0}, "ground_state": {"method": "r²SCAN", "program": "dft", "energy_above_hull_meV_per_atom": 60, "magnetic_order": "none"}, "notes_on_the_results": {"notes": ["The plasma frequency is 3.27 eV along b, 3.03 along a and 1.63 along c, with a root mean square of 2.74. On their own k-mesh, these sums have 0.71 states per eV and atom at the Fermi level.", "The resistivity times λ is 17.8 × 10⁻¹⁶ Ω m² along b, 22.8 along a and 68.0 along c, with a harmonic mean of 26.1."]}, "run_times": {"this_property": ["r²SCAN single point with band energies (8 atoms, 168 k-points, bands at 64 k-points): 28 s on 4 vCPUs (AMD EPYC).", "r²SCAN single point with band energies, 6 runs (8 atoms, 168 k-points): from 12 s (bands at 140 k-points) to 22 s (bands at 320 k-points) on 16 vCPUs (AMD EPYC), summing to 1.8 min.", "BoltzTraP2, band interpolation and Boltzmann transport, 4 runs (8 atoms): from 3 s (7 bands, 64 irreducible k-points) to 9 s (8 bands, 900 irreducible k-points) on 4 vCPUs (AMD EPYC), summing to 20 s.", "Together these used 32 vCPU-minutes."]}}